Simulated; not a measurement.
{"formula": "SrCuPuSe3", "space_group": "Cmcm", "property": "refractive index and optical absorption", "method": {"name": "r²SCAN+rVV10 by independent particles, moved to HSE06's gap, without excitons, local fields, phonons or spin–orbit coupling", "program": "dft", "known_error": "We have no test on magnets, and in our tests on 54 other crystals with direct gaps over 1.2 eV, it missed the refractive index measured below the gap by 3% on average."}, "notes": ["Spin–orbit coupling, which is left out, splits a partly filled f shell, and may change the gap and this spectrum markedly.", "The onsets share the error of HSE06's gap. We have no test on such magnets, and in our tests on four magnetic dioxides of actinides HSE06 missed the measured gap by 0.3 eV on average.", "Coordinates of k are in the reciprocal axes of the conventional cell.", "The remaining notes are on the crystal's structure and ground state.", "A partly filled 5f shell has several states in r²SCAN, and a calculation can end in one that is up to 0.1 eV per atom above the lowest, with another gap and another ranking of the magnetic orders.", "r²SCAN puts the filled 5f levels of plutonium too high and the empty ones too low, so the real gap may be much wider than r²SCAN's.", "r²SCAN+rVV10 can choose the wrong magnetic order, or give one to a crystal that really has none."], "caution": "Some of these results are doubtful; see the notes after them.", "values": {"refractive_index_at_long_wavelengths": 2.7, "electronic_permittivity": 7.32, "refractive_index_at_589_nm": 2.69, "refractive_index_at_589_nm_by_polarisation": {"along a": 2.42, "along b": 2.69, "along c": 2.95}, "birefringence_at_long_wavelengths": 0.187, "birefringence_at_589_nm": 0.535, "abbe_number": null, "onset_of_direct_absorption_at_1_per_μm_eV": 1.48, "onset_above_band_gap_eV": 0.33, "onset_of_direct_absorption_at_10_per_μm_eV": 1.86, "direct_absorption_at_589_nm_per_μm": 4.5, "efficiency_of_an_ideal_solar_cell_0.5_μm_thick_by_direct_absorption_percent": 23.4}, "structure": {"cell": {"a": 4.112, "b": 13.477, "c": 10.784}, "sites": [["Sr", "4c", 0, 0.2497, 0.25], ["Cu", "4c", 0, 0.5298, 0.25], ["Pu", "4a", 0, 0, 0], ["Se", "4c", 0, 0.922, 0.25], ["Se", "8f", 0, 0.3587, 0.572]], "relaxed_in": "r²SCAN+rVV10", "starting_structure": "a calculated one from the Open Quantum Materials Database"}, "ground_state": {"method": "r²SCAN+rVV10", "program": "dft", "energy_above_hull_meV_per_atom": 0, "magnetic_order": "ferromagnetic", "kind_of_order_is_decided_in_this_method": false}, "notes_on_the_results": {"notes": ["Every transition is moved up by 0.73 eV, which makes the least direct gap 1.39 eV, as in HSE06. The band gap in HSE06 is 1.15 eV, and without phonons nothing is absorbed between the two.", "The transition across r²SCAN+rVV10's least direct gap, at a point near k = (0, 0.78, 0), is forbidden or nearly so: its Kane energy 2|p|²/m is under 0.01 eV. The first transition at that point whose mean Kane energy is 1 eV or more lies 1.88 eV higher.", "Some polarisation reaches 1 per μm at 1.45 eV, and at 1.59 eV all of them do, a spread of 0.13 eV. By axis, it is first reached at 1.59 eV along a, 1.46 eV along b and 1.46 eV along c.", "Up to 8 eV, the mean ε₂, smoothed by 0.1 eV, has peaks of 3.2 at 1.9 eV and 8.9 at 4.8 eV.", "Light of 589 nm lies above the direct gap, so the index there is the real part of a complex one, which we haven't tested and which can change fast with the wavelength. The mean index doesn't rise from 656 nm to 486, where it is 3.08 and 2.67, so it has no Abbe number.", "Sunlight (AM1.5G) offers 42.5 mA/cm² above the band gap of 1.15 eV, of which a film 500 nm thick on a mirror, with no reflection at its front, absorbs 30.0 by direct transitions. With only the radiative loss of a perfect absorber with that gap, a film's efficiency would be 23.4%. That is as uncertain as the absorption near the edge.", "The shift exceeds the gap that it corrects, so the strength of the absorption near the edge is uncertain. Where that absorption is strong, the index is uncertain too, even at long wavelengths. In a magnet one shift for all transitions is crude, and those within an ion's own shell, which colour many such crystals, are missing. With Pu, spin–orbit coupling could lower the edge by anything from almost nothing to about 1.2 eV, and no value from this spectrum is corrected for that. If p, d or f levels of Pu form a band edge, spin–orbit coupling mixes them, which can brighten a weak or forbidden transition, though not one that parity forbids, and can shrink the spread between polarisations. r²SCAN+rVV10 misplaces the f levels of Pu, so the transitions from or to them are unreliable.", "The remaining notes are on the crystal's structure and ground state.", "The ground state's moments on plutonium are the spins alone, without the orbital moments that spin–orbit coupling brings. The real moments on plutonium, and their order, may be quite different, or they may vanish.", "The magnetic order is undecided, since the lowest states are too close to rank with confidence.", "The gap depends on the order: in r²SCAN+rVV10 and on the same k-points, another state, with opposed spins and no net moment, has a gap that is 0.05 eV wider."]}, "run_times": {"this_property": ["HSE06 single point with band energies, 2 runs (12 atoms, 24 k-points, bands at 6 k-points, spin-polarised): 7.1 to 8.4 min each on 16 vCPUs (Intel Xeon).", "PBEsol+U single point, 2 runs (12 atoms, 12 k-points, spin-polarised): 26 s to 3.3 min each on 4 vCPUs (Intel Xeon).", "PBEsol+U search for the lowest filling of the orbitals (12 atoms, 12 k-points, spin-polarised, light settings): 5.1 min on 4 vCPUs (Intel Xeon).", "r²SCAN+rVV10 single point with independent-particle optics, 2 runs (12 atoms, 144 k-points, spin-polarised): 6.5 min (1 k-point for the optics, 53 empty bands) and 16 min (89 empty bands, k·p interpolation between the k-points) on 16 vCPUs (Intel Xeon).", "Together these used 11 vCPU-hours."]}}